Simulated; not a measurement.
{"formula": "Zn2TaN3", "space_group": "Cmc2_1", "property": "point defect", "of": {"defect": "N vacancy", "site": ["N", "8b", 0.1596, 0.1699, 0.3776]}, "method": {"name": "DD-RSH-CAM supercell at one k-point, with the atoms held where r²SCAN left them after a search in PBEsol, and corrected for its size", "program": "VASP 6.6.1, with our DFT code for the band gap and the permittivities, and pydefect 0.10.1 for the correction", "known_error": "Seven anion vacancies' levels were 0.2 eV from measured ones on average."}, "notes": ["The remaining notes are on the crystal's structure and ground state.", "The gap in r²SCAN is typically 20 to 30% too narrow, by our tests."], "caution": "Some of these results are doubtful; see the notes after them.", "values": {"host_band_gap_eV": 4.05, "stable_charges": [3, 2, 1, 0, -1, -2], "transition_levels": [{"charges": "+3/+2", "above_valence_band_eV": 0.27, "below_conduction_band_eV": 3.78}, {"charges": "+2/+1", "above_valence_band_eV": 0.96, "below_conduction_band_eV": 3.08}, {"charges": "+1/0", "above_valence_band_eV": 2.88, "below_conduction_band_eV": 1.17}, {"charges": "0/-1", "above_valence_band_eV": 3.39, "below_conduction_band_eV": 0.66}, {"charges": "-1/-2", "above_valence_band_eV": 3.73, "below_conduction_band_eV": 0.32}]}, "structure": {"cell": {"a": 9.798, "b": 5.733, "c": 5.376}, "sites": [["Zn", "8b", 0.1721, 0.1616, 0], ["Ta", "4a", 0, 0.3298, 0.4902], ["N", "4a", 0, 0.3462, 0.8588], ["N", "8b", 0.1596, 0.1699, 0.3776]], "relaxed_in": "r²SCAN", "starting_structure": "a calculated one from the Materials Project"}, "ground_state": {"method": "r²SCAN", "program": "our DFT code", "energy_above_hull_meV_per_atom": 0, "magnetic_order": "none"}, "notes_on_the_results": {"notes": ["Charges from +3 to −3 were calculated, in a supercell of 72 atoms whose images lie 9.8 Å apart. There, at one mean-value k-point, away from Γ, VASP relaxed 18 defect structures with PBEsol, and then, with r²SCAN, the best at each charge that the defect held. A relaxation stops, often at its first step in the second functional, once it is predicted to gain under 4 meV more in the first or 8 meV in the second, and that gain is counted. One that runs out of steps may have up to 50 meV left. The size correction (after Kumagai and Oba) uses a static permittivity of 11.3 to 12.6 by axis. Of two sites it is on the one that is lowest at a charge of +3, by 1.52 eV in PBEsol. Its other charges were started only there, and on another site its levels may differ.", "VASP then ran DD-RSH-CAM on seven of the defect's structures and on the perfect cell, with the atoms held. Those are the states that were stable in r²SCAN or might become so, and the hybrid hasn't tested any other charge. The valence-band top is the perfect cell's highest level, moved by r²SCAN's step from its k-point to the true top, and the gap of 4.0 eV is DD-RSH-CAM's by our DFT code. These values leave out spin–orbit coupling, which narrows the ground state's gap by 0.04 eV. DD-RSH-CAM's share of exact exchange falls from 100% at short range to 16% at long range, which is the inverse of the crystal's electronic permittivity, and is half way between at 0.3 Å. Where a band edge is made of d levels whose shell isn't full, DD-RSH-CAM's gap can be far too wide: by 1 to 3 eV in the monoxides from MnO to NiO (Liu et al., 2020, J. Phys.: Condens. Matter 32, 015502). In our tests it is 0.7 eV too wide in TiO₂, whose shell is empty, and in LiCoO₂, whose cobalt has no moment, it is 6.5 eV where HSE06 gives 4.2.", "As the Fermi level rises through the gap, the defect's charge goes from +3 to +2, then +1, then 0, then −1, then −2. (+3/+2) lies 0.27 eV above the valence-band top and 3.78 eV below the conduction-band bottom. (+2/+1) lies 0.96 eV above the valence-band top and 3.08 eV below the conduction-band bottom. (+1/0) lies 2.88 eV above the valence-band top and 1.17 eV below the conduction-band bottom. (0/−1) lies 3.39 eV above the valence-band top and 0.66 eV below the conduction-band bottom. (−1/−2) lies 3.73 eV above the valence-band top and 0.32 eV below the conduction-band bottom.", "Counting from the valence-band top, the study from r²SCAN's energies, in HSE06's gap of 3.5 eV, has (+3/+2) at 0.19 eV; (+2/+1) at 0.73 eV; (+1/0) at 2.49 eV; (0/−1) at 2.95 eV; (−1/−2) at 3.29 eV. That puts (+3/+2) 3.31 eV, (+2/+1) 2.76 eV, (+1/0) 1.01 eV, (0/−1) 0.54 eV and (−1/−2) 0.20 eV below HSE06's conduction-band bottom.", "At a charge of +3, its nearest Ta (at first 1.91 Å away) moves about 0.1 Å inwards, and its 3 nearest Zn (at first 2.02 Å away) move about 0.45 Å outwards. At a charge of +2, with one unpaired electron and 52% of the atoms' spin on one Ta, its nearest Ta (at first 1.91 Å away) moves about 0.1 Å inwards, and its 3 nearest Zn (at first 2.02 Å away) move about 0.3 Å outwards. At a charge of +1, its nearest Ta (at first 1.91 Å away) moves about 0.1 Å inwards, and its 3 nearest Zn (at first 2.02 Å away) move about 0.05 Å inwards. At a charge of 0, with one unpaired electron and 52% of the atoms' spin on one Ta, its nearest Ta (at first 1.91 Å away) moves about 0.1 Å inwards, and its 3 nearest Zn (at first 2.02 Å away) move about 0.15 Å inwards. At a charge of −1, its nearest Ta (at first 1.91 Å away) moves about 0.15 Å inwards, and its 3 nearest Zn (at first 2.02 Å away) move about 0.2 Å inwards.", "At a charge of −3, DD-RSH-CAM leaves a force of 1.5 eV/Å, net of any in the perfect cell, on an atom of a localised state that misses being stable by 0.24 eV, so that state might gain up to some tenths of an eV by relaxing.", "That near the valence-band top, and at so high a charge, (+3/+2) may not lie in the gap at all, given the error of the correction for the cell's size."]}, "run_times": {"this_property": ["Our DFT code, r²SCAN DFPT permittivity and Born charges with their ground state (12 atoms, 90 k-points, further k-points of its own for the field's response): 26 s on 4 vCPUs (Intel Xeon 6975P-C).", "Our DFT code, RPA@r²SCAN dielectric matrix at one q-point with its ground state (12 atoms, 4 k-points, 630 empty bands, 150 eV screening cutoff): 5 s on 16 vCPUs (AMD EPYC).", "Our DFT code, DD-RSH-CAM single point (12 atoms, 64 k-points): 23 s on 16 vCPUs (AMD EPYC).", "Our DFT code, DD-RSH-CAM's screened stand-in single point with band energies (12 atoms, 64 k-points, bands at 2 k-points): 57 s on 16 vCPUs (AMD EPYC).", "Our DFT code, r²SCAN single point (12 atoms, 72 k-points): 10 s on 4 vCPUs (AMD EPYC).", "Our DFT code, HSE06 single point with band energies (12 atoms, 64 k-points, bands at 2 k-points): 38 s on 16 vCPUs (AMD EPYC).", "Our DFT code, r²SCAN single point with band energies (12 atoms, 126 k-points, bands at 4 k-points): 13 s on 4 vCPUs (AMD EPYC).", "Our DFT code, r²SCAN DFPT Γ-point phonons, permittivity and Born charges with their ground state (12 atoms, 90 k-points, further k-points of its own for the field's response): 39 s on 16 vCPUs (Intel Xeon).", "pydefect, finite-size charge corrections, 27 runs: 2 to 3 s each on 4 vCPUs (AMD EPYC), summing to 67 s.", "Its runs, timed or not, include those on the perfect crystal, and the semilocal search for the defect's structures."]}}